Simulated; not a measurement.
{"formula": "PbPdBr6", "space_group": "C2/c", "property": "relaxed structure and formation energy", "method": {"name": "r²SCAN+rVV10", "program": "dft"}, "notes": ["The values with spin–orbit coupling rest on a further run, with no atom moved. All the others leave it out. In our tests on four compounds of Pb, formation energies lay 0.12 eV per atom below measured enthalpies on average without the coupling, and 0.03 below with it.", "The hull is built from a list of measured and predicted phases of these elements, in the same method. Most of those were relaxed by a learned potential and then loosely by DFT, which in a few left the potential's cell as it was.", "In our tests the cohesive energies of 22 transition metals missed by 0.4 eV per atom on average, and a compound carries its elements' errors in proportion.", "Without spin–orbit coupling, which lowers free atoms of Tl, Pb, Bi and Po, the cohesive energy is too high.", "A label such as Br1 counts that element's sites, in the structure's order.", "The formation energy is relative to fcc Pb, fcc Pd (ferromagnetic in r²SCAN+rVV10, unlike the real metal; the moments lower that metal by about 10 meV per Pd atom) and solid Br₂.", "In our tests on compounds of Rh, Ir, Pd, Pt or Au with oxygen or a halogen, the gap in r²SCAN+rVV10 was typically 30 to 50% narrower than HSE06's, which may itself be too wide."], "caution": "Some of these results are doubtful; see the notes after them.", "values": {"formation_energy_eV_per_atom": -0.58, "energy_above_hull_meV_per_atom": 8, "cohesive_energy_eV_per_atom": 2.64, "band_gap_eV": 1.12, "gap_is_direct": false, "least_direct_gap_eV": 1.14, "density_g_per_cm3": 5.64, "volume_Å3_per_atom": 29.21, "magnetic_order": "none", "formation_energy_with_spin_orbit_eV_per_atom": -0.543, "band_gap_with_spin_orbit_eV": 1.03, "least_direct_gap_with_spin_orbit_eV": 1.03, "dimensions_of_bonding": 3, "is_polar": false, "nearest_neighbours_Å": {"Pd–Br": 2.48, "Pb–Br": 2.99}, "neighbours": {"Pb": "8 Br at 2.99 to 3.28 Å [2 more Br at 3.73 Å]", "Pd": "6 Br (4 at 2.48 and 2 at 2.49 Å) [PdBr₆ octahedron]", "Br1": "1 Pd at 2.49 Å and 1 Pb at 2.99 Å (Pd–Br–Pb 90°)", "Br2": "1 Pd at 2.48 Å and 1 Pb at 3.23 Å (Pd–Br–Pb 85°)", "Br3": "1 Pd at 2.48 Å and 2 Pb at 3.27 and 3.28 Å"}, "shortest_distances_of_other_pairs_Å": {"Pb–Pd": 3.89}, "lowest_mixture_of_other_formulas": [{"formula": "PdBr3", "space_group": "C2/c", "share_of_atoms": 0.5, "formation_energy_eV_per_atom": -0.351, "structure_is_by_analogy": true}, {"formula": "PbBr2", "space_group": "Pnma", "share_of_atoms": 0.375, "formation_energy_eV_per_atom": -1.055, "structure_is_from": "the Materials Project"}, {"formula": "Br2", "share_of_atoms": 0.125}], "energy_above_that_mixture_meV_per_atom": -9}, "structure": {"cell": {"a": 9.701, "b": 9.085, "c": 10.612, "beta": 87.88}, "sites": [["Pb", "4e", 0, 0.0688, 0.25], ["Pd", "4c", 0.25, 0.25, 0], ["Br", "8f", 0.009, 0.3162, 0.0646], ["Br", "8f", 0.1985, 0.2805, 0.774], ["Br", "8f", 0.1867, 0.0142, 0.4973]], "relaxed_in": "r²SCAN+rVV10", "before_relaxation": {"source": "a calculated one from the Alexandria database", "space_group": "C2/c", "cell": {"a": 11.349, "b": 8.629, "c": 10.601, "beta": 90.42}, "sites": [["Pb", "4e", 0, 0.0054, 0.25], ["Pd", "4c", 0.25, 0.25, 0], ["Br", "8f", 0.069, 0.3208, 0.1234], ["Br", "8f", 0.1383, 0.3014, 0.8002], ["Br", "8f", 0.177, 0.026, 0.4976]]}}, "notes_on_the_results": {"notes": ["DFT reaches this structure both by itself and after a learned potential has taken the relaxation's first steps. No distortion of lower symmetry was looked for, except any that an order of spins or orbitals brings, so the crystal may be unstable against one.", "The crystal's relaxation moved far from the starting structure.", "Through its 8 Br, Pb shares faces with 2 Pd, edges with 2 Pb, and corners with 2 Pd. Through its 6 Br, Pd shares faces with 2 Pb, and corners with 2 Pb.", "The crystal lies 8 meV per atom above another structure of this formula, one from our own calculations in space group P4_2/m. That structure has a formation energy of −0.588 eV per atom and 29.6 Å³ per atom, and is listed with 16 atoms in its primitive cell. On its own mesh of k-points, that structure's gap is 1.1 eV in r²SCAN+rVV10.", "No moments survive from a start with parallel spins.", "The band gap is indirect, from a point near k = (0.13, 0, 0.29) to Γ. At their nearest, the two edges' k-points lie 0.19 Å⁻¹ apart. The least direct gap lies at Γ. Here k is in the reciprocal axes of the conventional cell."], "on_the_method": {"known_error": "On compounds with a large volume per atom in our tests, it missed measured formation enthalpies by 0.06 eV per atom and volumes by 1.7% on average. Its competing phases and elements may have used any of our builds. Put on one zero, their energies agreed within 0.13 meV per atom in nine of ten, but about one magnetic run in fifty ended in another state."}}, "run_times": {"relaxation_and_ground_state": ["The learned potential PET-MAD, first guess at the structure, which DFT may not use (16 atoms): 11 s on 4 vCPUs (AMD EPYC).", "r²SCAN+rVV10 single point, 2 runs (16 atoms): 7 s (16 k-points) and 13 s (24 k-points, spin-polarised) on 4 vCPUs.", "r²SCAN+rVV10 single point (16 atoms, 24 k-points, spin-polarised): 9 s on 16 vCPUs (Intel Xeon 6975P-C).", "r²SCAN+rVV10 relaxation, 4 runs (16 atoms): from 8 s (24 k-points, 6 steps) to 16 s (96 k-points, 2 steps) on 16 vCPUs, summing to 47 s.", "r²SCAN+rVV10 single point with band energies (16 atoms, 24 k-points, bands at 51 k-points): 17 s on 16 vCPUs (Intel Xeon).", "r²SCAN+rVV10 single point with band energies (16 atoms, 24 k-points, bands at 20 k-points): 16 s on 4 vCPUs (Intel Xeon 6975P-C).", "r²SCAN+rVV10+SOC single point with band energies (16 atoms, 16 k-points, bands at 11 k-points): 38 s on 4 vCPUs (Intel Xeon 6975P-C).", "Together these used 25 vCPU-minutes."]}}